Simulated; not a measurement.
{"formula": "ZrCuGeP", "space_group": "P4/nmm", "property": "surface energy and work function", "of": {"face": "(1 1 2)", "termination": "P, with Zr2Cu2Ge2 at 0.38 Å beneath it as cut"}, "method": {"name": "r²SCAN on a slab", "program": "dft", "known_error": "In our r²SCAN tests, work functions were 0.2 eV too low on average and up to 0.7 (37 faces of 16 crystals), and five elements' mean surface energies within 21% of measurement; compounds' are untested."}, "notes": ["The surface stress is rough: in our test on one face of a metal, it went from 0.8 to 1.9 N/m with the mesh and the thickness.", "The cut breaks 7.2 Cu–P (2.41 Å), 7.2 Zr–Cu (3.12 Å), 7.2 Zr–Ge (2.87 Å), 7.2 Zr–P (2.74 Å), 7.2 Zr–Zr (3.64 Å), 3.6 Cu–Cu (2.57 Å) and 3.6 Ge–Ge (2.57 Å) bonds per nm², for the two new faces together.", "The slab is bare and stoichiometric. A learned potential (PET-OMat) chose its cut and starting positions, from which r²SCAN relaxed it. A reconstruction may have been missed, and no other thickness was tried."], "structure": {"origin_choice": 2, "cell": {"a": 3.636, "c": 9.502}, "sites": [["Zr", "2c", 0.25, 0.25, 0.2665], ["Cu", "2a", 0.75, 0.25, 0], ["Ge", "2b", 0.75, 0.25, 0.5], ["P", "2c", 0.25, 0.25, 0.8331]], "relaxed_in": "r²SCAN", "starting_structure": "a calculated one from the Alexandria database", "slab": {"atoms": 40, "thickness_A": 11.3, "surface_cell": {"a": 5.14, "b": 10.8, "gamma": 90.0}}}, "values": {"surface_energy_J_per_m2": 1.34, "work_function_eV": 4.43, "tensile_surface_stress_averaged_over_directions_N_per_m": 2.2, "outer_atoms_move_out_from_slab_middle_A": {"P": -0.01}}, "ground_state": {"method": "r²SCAN", "program": "dft", "energy_above_hull_meV_per_atom": 22, "magnetic_order": "none"}, "run_times": {"this_property": ["The learned potential PET-OMat, first guess at the structure, which DFT may not use (8 atoms): 7 s on 4 vCPUs (AMD EPYC).", "The learned potential PET-OMat, screening and relaxations of candidate slabs, 3 runs (at most 112 atoms): from 29 s (1 face) to 3.0 min (12 faces) on 16 vCPUs (AMD EPYC), summing to 4.0 min.", "r²SCAN relaxation in a fixed cell, 3 runs (cell with vacuum): from 28 s (24 atoms, 40 k-points, 6 steps) to 53 s (40 atoms, 32 k-points, 5 steps) on 16 vCPUs, summing to 1.9 min.", "r²SCAN single point, 2 runs (cell with vacuum): 22 s (24 atoms, 90 k-points) and 65 s (40 atoms, 55 k-points) on 16 vCPUs (AMD EPYC).", "r²SCAN single point, 4 runs: from 18 s (8 atoms, 1,575 k-points) to 84 s (8 atoms, 1,595 k-points) on 4 vCPUs, summing to 3.9 min.", "Together these used 2.2 vCPU-hours.", "These runs were for 3 cuts of its faces together."]}}